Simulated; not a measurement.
{"formula": "C10H8Cl4N2Zn", "space_group": "P-1", "property": "effective masses", "method": {"name": "r²SCAN+rVV10 without spin–orbit coupling or phonons, as the bare bands' conductivity masses, averaged over each edge's carriers at 300 K", "program": "The DFT code and BoltzTraP2 26.3.1"}, "notes": ["A carrier's mass is the harmonic mean over directions.", "The distance to the next band is the least at one k-point, among the states within 0.1 eV of the edge.", "A density-of-states mass gives the effective density of states at 300 K, and can lie under the conductivity mass where a band isn't parabolic.", "Values are capped at 50 mₑ. A heavier mass is only rough, and the interpolation's noise can make it far too light.", "The remaining notes are on the crystal's structure and ground state.", "In a crystal of molecules, the gap in r²SCAN+rVV10 was typically 35 to 45% narrower than by G₀W₀ in our tests."], "structure": {"cell": {"a": 7.224, "b": 7.682, "c": 12.985, "alpha": 84.97, "beta": 89.82, "gamma": 62.26}, "sites": [["N", "2i", 0.0651, 0.2217, 0.0893], ["N", "2i", 0.1431, 0.9869, 0.3192], ["H", "2i", 0.0693, 0.735, 0.2018], ["H", "2i", 0.157, 0.5257, 0.4702], ["H", "2i", 0.1727, 0.8636, 0.6512], ["H", "2i", 0.2407, 0.722, 0.8839], ["H", "2i", 0.2907, 0.1815, 0.8598], ["H", "2i", 0.3631, 0.1647, 0.051], ["H", "2i", 0.4596, 0.8195, 0.299], ["H", "2i", 0.4802, 0.513, 0.3905], ["Zn", "2i", 0.1335, 0.233, 0.2418], ["C", "2i", 0.029, 0.7525, 0.12], ["C", "2i", 0.0292, 0.1675, 0.5844], ["C", "2i", 0.0313, 0.0039, 0.6398], ["C", "2i", 0.1266, 0.7425, 0.9424], ["C", "2i", 0.1545, 0.6545, 0.4277], ["C", "2i", 0.1705, 0.204, 0.9147], ["C", "2i", 0.1771, 0.7293, 0.0468], ["C", "2i", 0.2117, 0.1931, 0.0197], ["C", "2i", 0.3227, 0.8174, 0.3318], ["C", "2i", 0.3333, 0.6481, 0.3846], ["Cl", "2i", 0.1477, 0.5179, 0.7031], ["Cl", "2i", 0.256, 0.1444, 0.5297], ["Cl", "2i", 0.4251, 0.6822, 0.0857], ["Cl", "2i", 0.4477, 0.2164, 0.2417]], "relaxed_in": "r²SCAN+rVV10", "starting_structure": "a measured one from the Crystallography Open Database"}, "values": {"electron_mass_mₑ": 8.4, "electron_masses_by_direction_mₑ": {"at 13° from b": 3.8, "at 14° from the normal to the bc plane": 11, "normal to the ab plane": "over 50"}, "electron_density_of_states_mass_mₑ": 7.1, "effective_density_of_conduction_states_at_300_K_per_cm3": 4.7e+20, "conduction_bottom_at": "Γ", "distance_to_the_next_conduction_band_eV": 0.16, "hole_mass_mₑ": 7.5, "hole_masses_by_direction_mₑ": {"along a": 2.8, "at 27° from [011]": 30, "at 18° from [1−11]": "over 50"}, "hole_density_of_states_mass_mₑ": 6.5, "effective_density_of_valence_states_at_300_K_per_cm3": 4.2e+20, "valence_top_at": "Γ", "distance_to_the_next_valence_band_eV": 0.07}, "ground_state": {"method": "r²SCAN+rVV10", "program": "dft", "energy_above_hull_meV_per_atom": 294, "magnetic_order": "none"}, "notes_on_the_results": {"notes": ["Electrons, whose edge lies at Γ: 3.79 mₑ at 13° from b, 10.7 at 14° from the normal to the bc plane and 730 normal to the ab plane, with a harmonic mean of 8.37. Their density-of-states mass, with all bands and valleys, is 7.06 mₑ. At the edge's own wavevector, the next band lies 0.36 eV higher. Among the states within 0.1 eV of the edge, that vertical distance falls to about 0.16 eV.", "Holes, whose edge lies at Γ: 2.82 mₑ along a, 30.2 at 27° from [011] and 80 at 18° from [1−11], with a harmonic mean of 7.50. Their density-of-states mass, with all bands and valleys, is 6.51 mₑ. At the edge's own wavevector, the next band lies 0.22 eV lower. Among the states within 0.1 eV of the edge, that vertical distance falls to about 0.07 eV."], "on_the_method": {"known_error": "We have no test on crystals of molecules or on bands as narrow as its electrons' and holes', whose masses depend strongly on the functional, and whose real carriers often hop as small polarons."}}, "run_times": {"this_property": ["r²SCAN+rVV10 single point with band energies, 5 runs (50 atoms, 18 k-points): from 12 s (bands at 21 k-points) to 51 s (bands at 320 k-points) on 16 vCPUs (AMD EPYC), summing to 3.0 min.", "BoltzTraP2, band interpolation and Boltzmann transport (50 atoms, 14 bands, 336 irreducible k-points): 7 s on 4 vCPUs (AMD EPYC).", "Together these used 49 vCPU-minutes."]}}